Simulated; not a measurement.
{"step": "Al(CH3)Cl2* → Al(CH3)Cl* + Cl*", "face": "Mo(321)", "about": "Part of a network of reactions for the thermal atomic layer deposition of Mo on itself. The slab was cut from the crystal at rev-vdW-DF2's lattice (a = 3.149 Å), and is 8.2 Å thick, with its lowest 45% of atoms held. It has narrow (110) terraces, between close-packed steps. In rev-vdW-DF2's tests of this slab with Cl, CO and an adatom, a finer k-mesh than the energies' moved an energy of adsorption by up to 0.02 eV (0.9%), a wider cell (where the site was the same) by 0.010 eV (0.5%), and more held layers by 0.007 eV (0.4%), where the percentages are of those energies' mean size.", "method": "Plane-wave PAW DFT in our DFT code. rev-vdW-DF2 made the structures and vibrations, from starts that learned potentials proposed, and r²SCAN+rVV10, optB88-vdW and RPBE are single points on those structures. optB88-vdW is close kin to rev-vdW-DF2, so their agreement shows little, and RPBE has no dispersion, so it binds large fragments too weakly. A star marks what is adsorbed. Each fragment is alone in its cell on a clean face, where a film that grows is crowded and rough. Energies are electronic, with no zero-point energy unless they say so. The slab is Mo66, with its lowest 30 atoms held, in a cell of 1.11 nm² by 25 Å, with a dipole correction. Its k-mesh is 2×2 shifted for structures and 3×3 for energies, which are extrapolated from a Gaussian smearing of 0.2 eV. Each energy had a search for lower electronic states. rev-vdW-DF2's also tested for a magnet, and the other methods have spin only where it found one. Wavenumbers are with the slab held still, so by the reduced mass the stretch of a bond to one of its atoms is too low, by up to about half where that atom is much the lighter. Reactants and products are each at their lowest found, and apart, from runs that aren't among those timed here. Free molecules and solids were relaxed in rev-vdW-DF2 too, in cells and meshes of their own, and each method has one cutoff for them and the slab. Atoms count as bonded within 1.22 times the sum of their covalent radii plus 0.1 Å, and hollows of different stacking aren't told apart.", "search": "The learned potential PET-MAD began 18 scans and 40 guesses with the bonds half made, and refined the lowest, which it also tried at 24 other places. Another learned potential climbed from 32 copies of the lowest tops. DFT tried 5 of the lowest paths, and a lower one may exist. Moves between sites and conformers are taken to be faster than the step. One calculator jumped between all these structures, which is the likely cause of any warning on its trajectory's energy.", "known_errors": ["Against 15 barriers of small molecules on Ru, Rh, Ir and NiAl, derived from measurements (three are those of functionals that match molecular beams, one of them RPBE), the mean absolute error was 0.41 eV (46% of the mean size) in rev-vdW-DF2, 0.50 (55%) in r²SCAN+rVV10, 0.35 (39%) in optB88-vdW and 0.16 (18%) in RPBE. On average rev-vdW-DF2 put the 7 from the gas 0.56 eV (77%) too low, the 5 splittings on the surface 0.29 eV (31%) too low and the 3 recombinations 0.28 eV (22%) too high. In rev-vdW-DF2, 29 differences between them of over 0.2 eV (0.87 on average) were 58% off, and 86% had the right sign. So rev-vdW-DF2 missed our pass mark (0.2 eV and 25%, with differences under 50% off and 85% right in sign). RPBE met it. Trends between faces are barely tested. No measured case had a halogen, a precursor or a large ligand, or was on Mo or a silicide.", "In all 26 whole reactions that were checked against tabulated enthalpies (of metal halides, carbonyls and RuO₄), all four methods put the way from the gaseous precursor to the film too far uphill, by a mean 1.6 to 1.9 eV a molecule (47% to 57% of the mean size). Their spread doesn't show this error, and how it's shared among the steps is unknown.", "A random 162 steps were searched again on PET-MAD alone, about three times as hard and from another seed. In rev-vdW-DF2 its top was over 0.1 eV lower (about 14% of a typical barrier) in 24, and that much higher in 11. Only 10 of the lower ones were converged saddles that lead to the products, and those were at most 0.5 eV lower.", "As a test of the program alone, VASP made r²SCAN+rVV10 single points on the same structures for 1099 steps of smaller fragments without spin. Its barriers differed from our DFT code's by a mean 0.004 eV (0.6% of their mean size), and by at most 0.03."], "outcome": "The top is a saddle that was converged on DFT's forces, with a negative curvature along its mode. DFT relaxations from its two sides gave the structures before and after it. Those could stop at 0.05 eV/Å, so either may be a shelf and no true minimum. The saddle's mode hardly changes the reacting Al–Cl distance, so it's mainly another motion, such as a turn, a slide or an approach to the slab.", "top_above_the_reactants_eV": {"rev-vdW-DF2": 0.01, "r²SCAN+rVV10": 0.04, "optB88-vdW": -0.01, "RPBE": -0.05, "range": "0.09 eV, of values near zero (0.05 eV without RPBE)"}, "top_above_the_free_molecule_eV": {"rev-vdW-DF2": -3.11, "r²SCAN+rVV10": -3.45, "optB88-vdW": -3.04, "RPBE": -1.87, "range": "1.58 eV, 55% of their mean size (0.41 eV without RPBE)", "signs": "agree"}, "reaction_energy_eV": {"rev-vdW-DF2": -0.56, "r²SCAN+rVV10": -0.65, "optB88-vdW": -0.53, "RPBE": -0.68, "range": "0.15 eV, 25% of their mean size (0.12 eV without RPBE)", "signs": "agree"}, "rates": {"about": "By transition-state theory, at kT/h over the highest in free energy of the top and the two sides, with no tunnelling, diffusion or count of equivalent paths. Where two fragments meet, a constant is per site, and is to be multiplied by both coverages. The adsorbate's atoms vibrate harmonically on a rigid slab, with imaginary modes and those under 50 cm⁻¹ raised to that, which understates the entropy of what is loosely bound.", "°C": [200, 300, 400], "forward": {"rev-vdW-DF2_zero_point_change_to_the_top_eV": 0.0, "rev-vdW-DF2_prefactor_over_the_top_at_300_°C_per_s": "6.3e+12", "log10_rate_constant_per_s": {"rev-vdW-DF2": [12.7, 12.7, 12.8], "r²SCAN+rVV10": [12.4, 12.5, 12.5], "optB88-vdW": [12.9, 12.9, 12.9], "RPBE": [13.0, 13.1, 13.1], "range": [0.6, 0.6, 0.6], "range_without_RPBE": [0.5, 0.4, 0.4]}}, "backward": {"rev-vdW-DF2_zero_point_change_to_the_top_eV": -0.01, "rev-vdW-DF2_prefactor_over_the_top_at_300_°C_per_s": "3.2e+12", "log10_rate_constant_per_s": {"rev-vdW-DF2": [6.4, 7.5, 8.3], "r²SCAN+rVV10": [5.1, 6.4, 7.3], "optB88-vdW": [7.0, 8.0, 8.7], "RPBE": [5.4, 6.8, 7.7], "range": [1.9, 1.6, 1.4], "range_without_RPBE": [1.9, 1.6, 1.4]}}, "from_the_gas": {"about": "Of an ideal gas that is trapped at every collision, and then either leaves or takes this step, on 15 sites a nm².", "collisions_per_site_and_s_at_10_Pa": [7600.0, 6900.0, 6400.0], "log10_chance_per_collision": {"rev-vdW-DF2": [0.0, 0.0, 0.0], "r²SCAN+rVV10": [0.0, 0.0, 0.0], "optB88-vdW": [0.0, 0.0, 0.0], "RPBE": [0.0, 0.0, 0.0], "range": [0.0, 0.0, 0.0], "range_without_RPBE": [0.0, 0.0, 0.0]}}}, "in_rev-vdW-DF2": {"apart": {"Al(CH3)Cl2*": "Al to 5 Mo; Cl to 2 Mo; Cl to 1 Mo", "Al(CH3)Cl*": "Al to 6 Mo; C to 1 Mo; Cl to 1 Mo", "Cl*": "Cl to 2 Mo"}, "along_the_path": {"before": {"eV_against_the_top_on_the_structures_mesh": -0.01, "parting_Al1–Cl6_Å": 2.46, "bonded": "Al to 5 Mo; Cl to 2 Mo; Cl to 1 Mo"}, "top": {"eV_against_the_top_on_the_structures_mesh": 0.0, "parting_Al1–Cl6_Å": 2.54, "bonded": "Al to 5 Mo; Cl to 2 Mo; Cl to 1 Mo"}, "after": {"eV_against_the_top_on_the_structures_mesh": -0.71, "parting_Al1–Cl6_Å": 3.36, "bonded": "Al to 5 Mo; Cl to 2 Mo; Cl to 3 Mo"}}, "at_the_top": {"bonds_to_the_slab_Å": {"Al1–Mo(s)": [2.67, 2.82, 2.86, 3.15, 3.16], "Cl6–Mo(s)": [2.53, 2.58], "Cl7–Mo(s)": [2.59]}, "own_bonds_Å": {"Al1–C2": 1.99, "C2–H3": 1.1, "C2–H4": 1.11, "C2–H5": 1.1, "Al1–Cl6": 2.54, "Al1–Cl7": 2.37}, "bader_charge_e": -0.51, "bader_charges_e": {"Al1": 1.64, "C2": -0.7, "H3": 0.01, "H4": -0.02, "H5": 0.01, "Cl6": -0.7, "Cl7": -0.75}, "work_function_eV": {"clean": 4.45, "with_it": 4.49}, "d_band_centre_of_the_bonded_atoms_when_clean_eV": -0.19, "largest_move_of_a_slab_atom_Å": 0.11, "wavenumbers_cm-1": "31i 68 72 94 116 136 145 160 189 217 261 264 574 613 645 1163 1366 1371 2858 2952 3014", "structure_Å": "Al1 0.00 0.00 1.07; C2 1.53 -0.40 2.28; H3 1.55 -1.48 2.50; H4 2.53 -0.15 1.87; H5 1.41 0.18 3.21; Cl6 -1.64 -1.59 2.18; Cl7 -0.65 2.16 1.81; Mo(s) -0.88 -0.13 -1.45; Mo(s) 0.08 2.28 -0.67; Mo(s) 2.13 0.43 -0.72; Mo(s) -2.87 -0.88 0.08; Mo(s) -0.87 -2.85 0.06"}}, "notes": ["Past the top further bonds part, to give Al(CH3)* + 2 Cl*, so the path doesn't end at the equation's products, and any backward rate follows only from detailed balance.", "No barrier was sought between the gas and its adsorbed state.", "In RPBE the top lies below the reactants or the products, so the barrier is only the rise to the higher of those."], "run_times": ["a search for a fragment's poses with the learned potential PET-MAD (73 atoms): 441 s on 16 vCPUs (AMD EPYC).", "a search for a step's saddles with the learned potential PET-MAD (73 atoms): 415 s on 16 vCPUs (AMD EPYC).", "rev-vdW-DF2 search for a saddle and its ends in our DFT code, with the learned potential PET-MAD choosing the steps, 2 runs (73 atoms): 855 to 6,321 s each on 16 vCPUs (Intel Xeon).", "rev-vdW-DF2 relaxation of a slab in our DFT code (66 atoms): 29 s on 16 vCPUs (AMD EPYC).", "rev-vdW-DF2 single point on a slab in our DFT code, with a search for lower electronic states, 3 runs (66 to 73 atoms): 16 to 449 s each on 16 vCPUs (AMD EPYC, Intel Xeon).", "r²SCAN+rVV10 single point on a slab in our DFT code, with a search for lower electronic states, 2 runs (66 to 73 atoms): 117 to 213 s each on 16 vCPUs (AMD EPYC, Intel Xeon).", "optB88-vdW single point on a slab in our DFT code, with a search for lower electronic states, 2 runs (66 to 73 atoms): 36 to 81 s each on 16 vCPUs (AMD EPYC).", "RPBE single point on a slab in our DFT code, with a search for lower electronic states, 2 runs (66 to 73 atoms): 34 to 44 s each on 16 vCPUs (AMD EPYC).", "searches for saddles and their ends with a learned potential, and not DFT (73 atoms): 24 s on one shared H100.", "rev-vdW-DF2 force constants of an adsorbate by finite differences in our DFT code, 2 runs (73 atoms): 400 to 732 s each on 16 vCPUs (Intel Xeon)."]}